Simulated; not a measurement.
{"material": "amorphous SiO₂/largely crystalline HfO₂ with an oxide layer of Mo, at 3.6×10¹⁴ cations/cm²", "family": "thinner and thicker dipole layers between amorphous silica and largely crystalline hafnia", "design": {"dopant": "Mo", "codopant": null, "share": 50, "cations": 4}, "added_cations_1e14_per_cm2": {"Mo": 3.63}, "method": "Learned potentials made this structure. NEP89 quenched the two films, and PET-MAD relaxed them, and then, with every mass set to 25 u, melted the middle of the stack at 5000 K, held it at 3200 K for 4.5 ps, cooled it to 1400 K in 9 ps and then to 100 K, and relaxed it. r²SCAN at 500 eV (PAW, Γ point, dipole correction) then relaxed it for up to 12 steps, towards 0.12 eV/Å. Atoms tagged 0 stayed where the potentials put them, and those tagged 2 moved as one body. The undoped stacks' and crystalline oxides' values were calculated beforehand in the DFT code, with the same PAW files. A threshold shift is the vacuum step of a blank, which is the same stack with a layer of HfO₂, less this stack's. The blank's layer has as many cations as this one. What HSE06 adds to the blank is taken from a blank with eight. No cell was tested for whether bonds still join the silica to the hafnia.", "check_against_measurements": "At this dose the method failed its check. With La, Al and Y, mean shifts from the blank were 0.165 V off, where predicting no shift gives 0.166, though the three came out in the measured order. From the stack with no layer, which wasn't the check's zero, they were 0.05 V off. The measured values were interpolated or scaled from other doses, and the other elements and quantities are unchecked at this one. No measured shift was compared for Mo.", "limits": "There is no silicon channel, gate metal or fixed charge, and the layer was put at the interface by hand. The potentials have no explicit long-range electrostatics. PET-MAD's energies favour large dipoles more than r²SCAN's do, so it probably exaggerates differences between layers. The slab's free faces can set its gap. The melt's height is fixed by an assumed volume for each oxide, which the added thickness mostly repeats.", "note": "This is one small glass. Its step scatters from glass to glass by 0.6 to 1.2 V, depending on the layer, so only the mean of many is a prediction. A state's shares are as the DFT code divides it among the atoms, and another division would give other shares.", "zero_of_the_shifts": "The blank only adds HfO₂ to HfO₂, which should shift nothing, yet its vacuum step lies 0.21 ± 0.05 V from that of the stack with no layer, for an unknown cause. So the zero of these shifts is unsure by about that much, and those from the blank were mostly more negative than the measured ones. This layer's mean shift is negative from the blank and positive from the stack with no layer, so the calculation doesn't show which way it moves a threshold.", "r2SCAN": {"vacuum_step_hafnia_less_silica_eV": -0.206, "slab_gap_eV": 2.528, "highest_filled_state_shares": {"O": 0.95, "Si": 0.0, "Hf": 0.05, "Mo": 0.0}, "lowest_empty_state_shares": {"O": 0.4, "Si": 0.01, "Hf": 0.02, "Mo": 0.57}, "threshold_shift_V": -1.208, "largest_force_left_eV_per_angstrom": 0.113, "dopants": {"Mo": {"effective_coordination_number": 3.85, "oxygen_bond_angstrom": 1.779, "share_of_its_oxygens_on_Si": 0.35, "share_of_its_oxygens_on_Hf": 0.35}}, "Si_O_Si_bridges": 45, "oxygens_on_one_Si": 6, "O_O_bonds": 0}, "structure_from_the_learned_potentials": {"cell_angstrom": [10.5, 10.5, 29.0], "elements": "O O O O O Si Si Si Si O Si Si O O O O O O O O Si Si O O Si Si O O O O Si O O Si Si O O Si O O Si Si Si Si O Si O O O O O O Si Si O O O Si O O O O O Si O O O O O Si O O Hf O Hf Hf Hf Hf O O O O O O O O O O O Hf O O O O O O O O O O O O O O Hf Hf Hf O O O O O Hf Hf Hf O O O O O Hf Hf Hf Hf Hf Hf O Hf O Hf Hf O O O O O Hf Hf O O Hf O O O O O O O O O O O O O O O Mo Mo Mo Mo", "tags": "0110100111100100111001010110001111000011111110111000011100000000001110012211112111212112212221211212122112122121212112121221222211221111212221121111111111111111", "positions_angstrom": [[1.5, 6.109, 8.793], [9.1, 1.785, 12.59], [0.073, 10.319, 11.651], [9.453, 1.032, 5.466], [0.033, 8.22, 13.046], [4.208, 8.184, 6.471], [9.647, 2.476, 6.261], [9.046, 5.079, 11.433], [10.13, 8.757, 11.532], [6.093, 7.884, 11.987], [6.966, 4.795, 9.655], [3.072, 6.487, 8.659], [7.533, 4.379, 8.162], [9.859, 4.329, 12.609], [8.498, 3.562, 5.847], [2.8, 2.696, 7.785], [2.401, 1.342, 10.136], [0.406, 2.476, 10.974], [2.303, 6.385, 13.726], [9.347, 2.106, 7.824], [7.524, 4.675, 6.576], [9.617, 3.013, 13.534], [7.769, 8.031, 7.905], [2.466, 2.193, 12.625], [6.704, 9.218, 7.934], [0.131, 6.836, 9.206], [7.032, 6.418, 9.973], [3.265, 4.152, 5.701], [8.193, 6.123, 6.191], [9.105, 8.671, 5.665], [2.02, 2.55, 11.12], [4.935, 1.326, 13.967], [9.01, 0.822, 9.976], [7.436, 7.315, 11.301], [9.963, 10.041, 5.977], [0.976, 9.902, 5.458], [5.645, 8.907, 6.749], [2.952, 1.328, 8.65], [3.91, 9.208, 10.872], [2.946, 3.74, 14.704], [4.119, 4.887, 10.763], [5.106, 9.161, 12.031], [9.874, 1.233, 11.273], [2.096, 2.448, 14.183], [9.854, 5.75, 10.165], [2.338, 2.895, 6.228], [8.535, 8.53, 11.182], [3.68, 6.333, 10.173], [5.444, 4.308, 10.007], [3.351, 7.867, 7.824], [0.69, 3.065, 6.096], [9.98, 10.101, 7.599], [4.397, 5.188, 6.339], [4.937, 10.185, 10.006], [5.881, 9.095, 9.288], [2.82, 3.882, 10.664], [5.934, 4.643, 6.136], [2.359, 10.478, 6.073], [3.961, 5.355, 7.907], [3.424, 9.337, 5.651], [2.252, 0.192, 7.705], [2.692, 1.472, 5.478], [4.458, 0.77, 8.913], [8.807, 7.499, 6.798], [10.143, 7.243, 7.661], [4.354, 6.725, 5.724], [0.377, 8.094, 10.229], [7.979, 4.077, 10.716], [5.783, 0.048, 11.391], [9.003, 0.622, 8.381], [7.481, 0.161, 7.951], [2.401, 8.978, 14.82], [3.937, 5.003, 23.113], [5.087, 3.252, 23.538], [8.208, 8.535, 19.359], [5.451, 3.333, 18.188], [0.265, 6.732, 18.122], [0.393, 10.094, 18.013], [10.337, 3.262, 23.542], [1.513, 10.213, 19.802], [4.078, 6.716, 19.753], [1.502, 3.259, 19.865], [2.645, 3.26, 23.489], [0.458, 7.093, 15.852], [5.408, 5.003, 21.724], [9.208, 2.114, 17.316], [9.33, 3.236, 19.658], [5.407, 8.505, 21.722], [10.334, 10.261, 23.537], [5.462, 10.195, 18.227], [7.892, 10.259, 23.488], [7.934, 8.509, 21.53], [5.408, 1.506, 21.719], [6.894, 1.341, 17.847], [2.642, 10.257, 23.485], [9.345, 10.438, 19.303], [9.582, 5.024, 17.827], [2.686, 1.512, 21.53], [1.321, 1.518, 17.915], [2.685, 8.51, 21.525], [9.617, 8.448, 17.871], [5.084, 10.256, 23.535], [5.082, 6.754, 23.537], [8.57, 3.223, 14.747], [5.525, 6.748, 18.318], [1.273, 10.262, 22.012], [2.876, 1.51, 19.372], [7.936, 5.008, 21.532], [10.333, 6.758, 23.538], [4.349, 1.541, 17.943], [7.89, 6.762, 23.488], [6.805, 8.483, 17.95], [6.526, 3.256, 22.012], [8.141, 1.55, 19.422], [1.276, 3.262, 22.014], [4.028, 10.248, 19.664], [6.804, 5.073, 17.99], [7.937, 1.511, 21.531], [6.811, 10.283, 19.875], [7.894, 3.259, 23.489], [2.919, 5.006, 19.394], [3.935, 8.505, 23.11], [9.185, 8.508, 23.116], [8.207, 5.045, 19.396], [6.522, 6.755, 22.013], [9.188, 5.008, 23.116], [2.641, 6.76, 23.481], [3.94, 1.505, 23.113], [1.52, 6.746, 19.81], [0.266, 3.354, 18.221], [6.524, 10.257, 22.012], [0.157, 8.51, 21.726], [4.338, 5.037, 17.867], [6.749, 3.21, 19.814], [1.622, 8.491, 17.876], [4.35, 8.424, 17.94], [9.189, 1.511, 23.117], [2.939, 8.471, 19.419], [0.158, 1.514, 21.726], [2.686, 5.005, 21.528], [1.271, 6.759, 22.009], [6.805, 6.787, 19.903], [3.996, 3.273, 19.668], [0.156, 5.01, 21.724], [9.32, 6.76, 19.635], [4.53, 9.217, 13.519], [0.515, 2.695, 14.306], [7.592, 0.685, 15.283], [4.665, 6.097, 15.09], [4.978, 10.224, 16.12], [1.557, 4.95, 17.878], [0.053, 9.808, 15.74], [8.216, 6.233, 12.231], [2.521, 1.131, 15.032], [6.2, 3.035, 16.165], [4.467, 5.043, 12.361], [7.745, 2.15, 16.078], [3.614, 5.348, 14.002], [0.739, 8.48, 14.814], [4.077, 0.09, 14.701]]}, "structure_after_r2SCAN": {"cell_angstrom": [10.5, 10.5, 29.0], "elements": "O O O O O Si Si Si Si O Si Si O O O O O O O O Si Si O O Si Si O O O O Si O O Si Si O O Si O O Si Si Si Si O Si O O O O O O Si Si O O O Si O O O O O Si O O O O O Si O O Hf O Hf Hf Hf Hf O O O O O O O O O O O Hf O O O O O O O O O O O O O O Hf Hf Hf O O O O O Hf Hf Hf O O O O O Hf Hf Hf Hf Hf Hf O Hf O Hf Hf O O O O O Hf Hf O O Hf O O O O O O O O O O O O O O O Mo Mo Mo Mo", "tags": "0110100111100100111001010110001111000011111110111000011100000000001110012211112111212112212221211212122112122121212112121221222211221111212221121111111111111111", "positions_angstrom": [[1.5, 6.109, 8.793], [9.157, 1.842, 12.551], [0.017, 10.365, 11.539], [9.453, 1.032, 5.466], [-0.19, 8.192, 12.826], [4.208, 8.184, 6.471], [9.647, 2.476, 6.261], [9.012, 5.129, 11.393], [10.002, 8.833, 11.348], [6.006, 7.821, 11.914], [6.918, 4.787, 9.641], [3.072, 6.487, 8.659], [7.533, 4.379, 8.162], [9.814, 4.377, 12.569], [8.498, 3.562, 5.847], [2.8, 2.696, 7.785], [2.416, 1.399, 10.152], [0.283, 2.528, 10.655], [2.136, 6.231, 13.66], [9.347, 2.106, 7.824], [7.524, 4.675, 6.576], [9.428, 3.117, 13.531], [7.769, 8.031, 7.905], [1.935, 2.417, 12.6], [6.704, 9.218, 7.934], [0.13, 6.842, 9.181], [6.969, 6.412, 9.888], [3.265, 4.152, 5.701], [8.193, 6.123, 6.191], [9.105, 8.671, 5.665], [1.864, 2.641, 11.023], [4.15, 1.051, 13.27], [8.895, 0.828, 9.965], [7.359, 7.343, 11.194], [9.963, 10.041, 5.977], [0.976, 9.902, 5.458], [5.645, 8.907, 6.749], [2.952, 1.328, 8.65], [3.816, 9.127, 10.706], [2.78, 3.686, 14.708], [4.077, 4.888, 10.79], [4.915, 9.013, 11.96], [9.831, 1.304, 11.188], [1.754, 2.511, 14.204], [9.849, 5.772, 10.137], [2.338, 2.895, 6.228], [8.42, 8.58, 10.978], [3.681, 6.338, 10.174], [5.406, 4.295, 10.04], [3.351, 7.867, 7.824], [0.69, 3.065, 6.096], [9.98, 10.101, 7.599], [4.397, 5.188, 6.339], [4.898, 10.15, 9.991], [5.897, 9.098, 9.287], [2.76, 3.928, 10.628], [5.934, 4.643, 6.136], [2.359, 10.478, 6.073], [3.961, 5.355, 7.907], [3.424, 9.337, 5.651], [2.252, 0.192, 7.705], [2.692, 1.472, 5.478], [4.458, 0.77, 8.913], [8.807, 7.499, 6.798], [10.143, 7.243, 7.661], [4.354, 6.725, 5.724], [0.332, 8.157, 10.122], [7.95, 4.107, 10.7], [5.644, -0.071, 11.434], [9.003, 0.622, 8.381], [7.481, 0.161, 7.951], [1.999, 8.955, 14.594], [3.132, 5.001, 22.58], [4.282, 3.25, 23.005], [7.41, 8.517, 18.838], [4.681, 3.308, 17.663], [-0.537, 6.718, 17.636], [-0.413, 10.141, 17.562], [9.532, 3.26, 23.009], [0.719, 10.209, 19.29], [3.287, 6.728, 19.136], [0.725, 3.265, 19.333], [1.84, 3.258, 22.956], [-0.139, 7.01, 15.443], [4.603, 5.002, 21.191], [8.507, 1.967, 16.87], [8.556, 3.237, 19.133], [4.602, 8.503, 21.188], [9.529, 10.259, 23.004], [4.698, 10.196, 17.746], [7.087, 10.257, 22.954], [7.129, 8.507, 20.997], [4.604, 1.505, 21.186], [6.145, 1.421, 17.308], [1.838, 10.255, 22.951], [8.546, 10.412, 18.858], [8.792, 5.016, 17.312], [1.882, 1.51, 20.996], [0.583, 1.517, 17.42], [1.88, 8.509, 20.992], [8.84, 8.456, 17.364], [4.28, 10.254, 23.001], [4.277, 6.752, 23.003], [8.15, 3.311, 14.484], [4.733, 6.74, 17.687], [0.468, 10.26, 21.478], [2.112, 1.511, 18.862], [7.131, 5.006, 20.999], [9.528, 6.756, 23.005], [3.584, 1.523, 17.421], [7.086, 6.76, 22.954], [6.03, 8.485, 17.415], [5.721, 3.254, 21.479], [7.388, 1.559, 18.912], [0.471, 3.26, 21.48], [3.236, 10.247, 19.161], [6.02, 5.04, 17.437], [7.132, 1.509, 20.998], [6.022, 10.296, 19.337], [7.09, 3.257, 22.956], [2.142, 4.999, 18.866], [3.13, 8.503, 22.577], [8.381, 8.507, 22.582], [7.398, 5.036, 18.867], [5.717, 6.754, 21.48], [8.384, 5.006, 22.583], [1.836, 6.759, 22.947], [3.136, 1.503, 22.58], [0.732, 6.768, 19.277], [-0.5, 3.344, 17.694], [5.719, 10.255, 21.479], [-0.648, 8.509, 21.192], [3.538, 4.982, 17.338], [5.97, 3.209, 19.288], [0.844, 8.544, 17.318], [3.564, 8.481, 17.368], [8.384, 1.509, 22.583], [2.157, 8.481, 18.872], [-0.646, 1.512, 21.192], [1.881, 5.004, 20.994], [0.466, 6.758, 21.476], [5.992, 6.77, 19.332], [3.233, 3.263, 19.148], [-0.648, 5.008, 21.19], [8.514, 6.75, 19.121], [4.162, 8.897, 13.353], [0.212, 2.909, 14.52], [6.961, 0.803, 14.632], [4.426, 6.21, 15.141], [4.627, 10.364, 15.635], [0.775, 4.95, 17.366], [-0.531, 9.841, 15.291], [8.176, 6.304, 12.14], [2.063, 1.065, 14.841], [5.52, 3.059, 15.57], [4.366, 5.027, 12.405], [7.062, 2.173, 15.589], [3.482, 5.299, 14.041], [0.302, 8.474, 14.603], [3.515, -0.092, 14.329]]}, "run_times": ["melt and quench of 2 cells with the learned potential PET-MAD, 64 runs (160 atoms): 2,015 to 5,347 s each on 4 vCPUs (AMD EPYC, Intel Xeon).", "r²SCAN relaxation, 128 runs (160 atoms): 120 to 696 s each on 16 vCPUs (AMD EPYC, Intel Xeon).", "HSE06 single point, 4 runs (160 atoms): 704 to 788 s each on 16 vCPUs (AMD EPYC, Intel Xeon)."]}